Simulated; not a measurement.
{"formula": "Co3Pt7", "space_group": "C2/m", "property": "Bader charges", "method": {"name": "r²SCAN, with Bader's analysis of the density", "program": "our DFT code", "known_error": "In our tests on over 100 crystals, our DFT code's and VASP's mean charges of an element differed by 0.01 e in the median, and by about 0.3 e at most, in perchlorates, where our DFT code's match a calculation with all the electrons."}, "notes": ["Sites are numbered by element in the order of the structure's list, and are given only where an element's atoms differ by 0.05 e or more.", "A Bader charge is not an oxidation state: in a salt it's usually smaller, and in an alloy it also counts how the atoms share the space.", "Our own script averages the atoms' charges, and gives any maximum of the density on a bond between two like atoms of a non-metal or metalloid to those atoms.", "Electrons between the atoms, as in an electride, count as an atom's unless the density has a maximum there.", "The values leave out spin–orbit coupling.", "The remaining notes are on the crystal's structure and ground state.", "r²SCAN puts the magnetic metals Cr, Fe and Co too low in energy beside many of their compounds, so one that has been made can seem unstable, most of all where that element is among its competing phases.", "r²SCAN can give a metal moments that are too large, or that the real one lacks, and can choose the wrong order."], "structure": {"cell": {"a": 13.893, "b": 3.836, "c": 5.45, "beta": 101.13}, "sites": [["Co", "2a", 0, 0, 0], ["Co", "4i", 0.2045, 0, 0.5971], ["Pt", "2c", 0, 0, 0.5], ["Pt", "4i", 0.2016, 0, 0.1078], ["Pt", "4i", 0.3966, 0, 0.6945], ["Pt", "4i", 0.4007, 0, 0.199]], "relaxed_in": "r²SCAN", "starting_structure": "a calculated one from the Alexandria database"}, "values": {"mean_charges_e": {"Co": 0.7, "Pt": -0.3}, "charges_of_unlike_sites_e": {"Co1": 0.76, "Co2": 0.66, "Pt1": -0.24, "Pt2": -0.34, "Pt3": -0.33, "Pt4": -0.25}, "mean_basin_volumes_Å3": {"Co": 9.9, "Pt": 16.1}}, "ground_state": {"method": "r²SCAN", "program": "our DFT code", "energy_above_hull_meV_per_atom": 22, "magnetic_order": "ferromagnetic"}, "run_times": {"this_property": ["Our DFT code, r²SCAN single point with Bader charges (10 atoms, 960 k-points, spin-polarised): 2.4 min on 16 vCPUs (AMD EPYC)."]}}